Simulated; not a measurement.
{"formula": "La2Mg3SiP6", "space_group": "Pnma", "property": "electric field gradients and quadrupole couplings", "method": {"name": "r²SCAN", "program": "dft", "known_error": "In our tests on 74 crystals, 83 quadrupole couplings of various elements lay typically 10% from the measured ones, and within 25% four times in five, though small ones can be far off."}, "notes": ["The gradients are for atoms at rest. Vzz is the tensor's principal value of largest size. A coupling is the size of eQVzz/h, for the isotope's tabulated quadrupole moment Q (Stone, IAEA, INDC(NDS)-0833, 2021). A site's number counts its element's sites in the structure's order."], "caution": "Some of these results are doubtful; see the notes after them.", "values": {"sites": {"La": {"Vzz_1e21_V_per_m2": -4.96, "asymmetry": 0.89, "Vzz_axis": "towards a neighbouring P", "isotope": "139La", "quadrupole_coupling_size_MHz": 24.7, "highest_NQR_line_MHz": 4.84}, "Mg1": {"Vzz_1e21_V_per_m2": -1.61, "asymmetry": 0.27, "isotope": "25Mg", "quadrupole_coupling_size_MHz": 7.76, "highest_NQR_line_MHz": 2.3}, "Mg2": {"Vzz_1e21_V_per_m2": -0.57, "asymmetry": 0.33, "isotope": "25Mg", "quadrupole_coupling_size_MHz": 2.73, "highest_NQR_line_MHz": 0.803}, "Si": {"Vzz_1e21_V_per_m2": 0.99, "asymmetry": 0.42}, "P1": {"Vzz_1e21_V_per_m2": 10.3, "asymmetry": 0.13}, "P2": {"Vzz_1e21_V_per_m2": 5.98, "asymmetry": 0.16}, "P3": {"Vzz_1e21_V_per_m2": 4.95, "asymmetry": 0.17}, "P4": {"Vzz_1e21_V_per_m2": 8.4, "asymmetry": 0.25}, "P5": {"Vzz_1e21_V_per_m2": 5.24, "asymmetry": 0.44}}}, "structure": {"cell": {"a": 11.455, "b": 8.236, "c": 10.75}, "sites": [["La", "8d", 0.0526, 0.004, 0.1782], ["Mg", "4c", 0.1018, 0.25, 0.6066], ["Mg", "8d", 0.2474, 0.5069, 0.921], ["Si", "4c", 0.4037, 0.25, 0.088], ["P", "4c", 0.0884, 0.25, 0.9531], ["P", "4c", 0.0993, 0.25, 0.3696], ["P", "4c", 0.3765, 0.25, 0.8759], ["P", "4c", 0.4095, 0.25, 0.4665], ["P", "8d", 0.1803, 0.5255, 0.67]], "relaxed_in": "r²SCAN", "starting_structure": "a calculated one from the Open Quantum Materials Database"}, "ground_state": {"method": "r²SCAN", "program": "dft", "energy_above_hull_meV_per_atom": 0, "magnetic_order": "none"}, "notes_on_the_results": {"notes": ["Where the asymmetry is near 1, Vzz's sign and axis say little.", "The remaining notes are on the crystal's structure and ground state.", "In r²SCAN, a gap as narrow as this crystal's is often half the real one, or less."]}, "run_times": {"this_property": ["r²SCAN single point with electric field gradients (48 atoms, 54 k-points): 29 s on 16 vCPUs (Intel Xeon)."]}}